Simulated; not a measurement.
{"formula": "Zr5CoZn4", "space_group": "P4/mmm", "property": "magnetocrystalline anisotropy and orbital moments", "method": {"name": "r²SCAN with spin–orbit coupling, in the projected form, by second variation, summed by tetrahedra", "program": "dft", "known_error": "On 20 ferromagnetic metals in our tests, given their measured structures and orders, it had the measured easy direction for 16 and the anisotropy constant within a factor of two for 10, but another order can reverse its sign. r²SCAN has no unique form for spins that can tilt. On 60 random magnets with small cells, in the DFT code but with smearing, older PAW data and coarser k-meshes, the spin–orbit part in its multicollinear form, which we trust less, differed from the projected form's by a median of 21%, and had the other sign for 6. In the projected form, second variation came within 10% of self-consistent runs for 56 of the 58 of those that had both."}, "notes": ["The anisotropy is for 0 K, and includes the dipolar energy. We haven't tested the orbital moments against measurements.", "An element's sites are numbered as they come in the structure.", "The remaining notes are on the crystal's structure and ground state.", "r²SCAN puts the magnetic metals Cr, Fe and Co too low in energy beside many of their compounds, so one that has been made can seem unstable, most of all where that element is among its competing phases.", "r²SCAN can give a metal moments that are too large, or that the real one lacks, and can choose the wrong order."], "caution": "The crystal's structure or ground state is in some doubt; see the notes after the results.", "values": {"anisotropy_constant_MJ_per_m3": 0.036, "anisotropy_energy_meV_per_magnetic_atom": 0.04, "easy_axis": "c", "direction_is_clear_of_the_k_point_error": true, "spin_magnetisation_T": 0.09, "orbital_moments_μB": {"spins along c": {"Zr2": -0.003, "Co": 0.058}, "spins along a": {"Zr2": -0.001, "Co": 0.059}}}, "structure": {"cell": {"a": 3.289, "c": 16.639}, "sites": [["Zr", "1a", 0, 0, 0], ["Zr", "2g", 0, 0, 0.2027], ["Zr", "2g", 0, 0, 0.4056], ["Co", "1d", 0.5, 0.5, 0.5], ["Zn", "2h", 0.5, 0.5, 0.1012], ["Zn", "2h", 0.5, 0.5, 0.3044]], "relaxed_in": "r²SCAN", "starting_structure": "a calculated one from the Alexandria database"}, "ground_state": {"method": "r²SCAN", "program": "dft", "energy_above_hull_meV_per_atom": 10, "magnetic_order": "ferromagnetic", "kind_of_order_is_decided_in_this_method": false}, "notes_on_the_results": {"notes": ["Spin–orbit coupling is added to the collinear state by second variation. In r²SCAN the spin moments within atomic spheres are Zr2 −0.04, Zr3 0.05, Co 1.65 μB.", "The easy axis is c. Spins at right angles to it, along a, cost 0.040 meV per magnetic atom more, so K = 0.0359 MJ/m³, to within about 0.0109 from the k-points and how they are summed.", "In meV per magnetic atom, the energy along a less that along c is made of +0.053 from spin–orbit coupling in second variation with smearing, +0.007 from removing the smearing and −0.019 from the dipolar fields between the atoms (without a sample's shape). Half the change in each element's spin–orbit energy is Zr +0.068, Co +0.004, Zn −0.019. That splits what two elements cause together equally between them, and would add up to the first part if second order were exact.", "Orbital moments are means over a site's atoms, projected on orthogonalised (Löwdin) atomic orbitals, in second variation, and positive where parallel to the atom's spin.", "The anisotropy field 2|K|/M would be 0.96 T and the hardness 2.25, but no field, magnetic hardness or energy product is given as a value where μ₀M is under 0.2 T.", "The dipolar part is summed over the spin density of the run without spin–orbit coupling. It leaves out each atom's field on itself, taking an atom to be all the points that lie nearest to it.", "In its projected form, r²SCAN sees the spin density only along the direction that is being tested, so a tilt of the spins away from that direction has no exchange field.", "The finest k-mesh has 2,904 points. The directions' energies are summed on it by tetrahedra, which have no smearing but converge more slowly with the k-mesh. The density, the spin and orbital moments and the elements' shares have a Gaussian smearing of 0.1 eV. The PAW data and the cutoff, of 561 eV, are the defaults of the DFT code.", "The remaining notes are on the crystal's structure and ground state.", "The magnetic order is undecided, since the lowest states are too close to rank with confidence."]}, "run_times": {"this_property": ["r²SCAN single point (10 atoms, 363 k-points, spin-polarised): 58 s on 4 vCPUs (Intel Xeon).", "NumPy and SciPy, dipolar sum over the spin density: 9 s on 4 vCPUs (Intel Xeon).", "r²SCAN single point with force-theorem magnetic anisotropy, continued from the converged state (10 atoms, 363 k-points, 2,904-point k-mesh for the non-self-consistent bands, spin-polarised): 8.6 min on 4 vCPUs (Intel Xeon).", "Together these used 39 vCPU-minutes."]}}